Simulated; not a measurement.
{"formula": "LiPb2IO6", "space_group": "C2/m", "property": "Bader charges", "method": {"name": "r²SCAN, with Bader's analysis of the density", "program": "our DFT code", "known_error": "In our tests on over 100 crystals, our DFT code's and VASP's mean charges of an element differed by 0.01 e in the median, and by about 0.3 e at most, in perchlorates, where our DFT code's match a calculation with all the electrons."}, "notes": ["A Bader charge is not an oxidation state: in a salt it's usually smaller, and in an alloy it also counts how the atoms share the space.", "Our own script averages the atoms' charges, and gives any maximum of the density on a bond between two like atoms of a non-metal or metalloid to those atoms.", "The values leave out spin–orbit coupling.", "The remaining notes are on the crystal's structure and ground state.", "The gap in r²SCAN is typically 20 to 30% too narrow, by our tests."], "values": {"mean_charges_e": {"Li": 0.92, "Pb": 1.47, "I": 3.62, "O": -1.25}, "mean_basin_volumes_Å3": {"Li": 3.2, "Pb": 19.6, "I": 8.1, "O": 13.1}}, "structure": {"cell": {"a": 9.783, "b": 5.654, "c": 5.723, "beta": 125.45}, "sites": [["Li", "2a", 0, 0, 0], ["Pb", "4i", 0.2487, 0, 0.7441], ["I", "2d", 0, 0.5, 0.5], ["O", "4i", 0.2666, 0, 0.2205], ["O", "8j", 0.0257, 0.2642, 0.2953]], "relaxed_in": "r²SCAN", "starting_structure": "a calculated one from the Alexandria database"}, "ground_state": {"method": "r²SCAN", "program": "our DFT code", "energy_above_hull_meV_per_atom": 0, "magnetic_order": "none"}, "notes_on_the_results": {"notes": ["The remaining notes are on the crystal's structure and ground state.", "The crystal's relaxation began in space group P2_1/c with 20 atoms in the primitive cell, and ended within 0.03 Å of the higher symmetry of space group C2/m."]}, "run_times": {"this_property": ["Our DFT code, r²SCAN single point with Bader charges (10 atoms, 300 k-points): 25 s on 4 vCPUs (Intel Xeon)."]}}